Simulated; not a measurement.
{"formula": "Ba6Au5Sn", "space_group": "Immm", "property": "Mössbauer parameters", "of": {"nucleus": "197Au"}, "method": {"name": "r²SCAN", "program": "dft", "known_error": "Those of linear gold(I) were 11 to 38% too small, and those of square-planar gold(III) up to 1.9 mm/s off, most of all where the measured one is near zero."}, "notes": ["Spin–orbit coupling is left out, which can move the gradients at and beside Au and Sn. In our tests it moved some heavy elements' by next to nothing, and Bi's in Bi₂Se₃ by over half.", "The line was fitted to shifts from −1.47 to +2.45 mm/s, so one outside that range may be further off."], "caution": "Some of these results are doubtful; see the notes after them.", "values": {"sites": {"Au1": {"isomer_shift_mm_per_s": null, "quadrupole_splitting_mm_per_s": 1.39, "Vzz_1e21_V_per_m2": 12.2, "asymmetry": 0.68, "Vzz_axis": "along a"}, "Au2": {"isomer_shift_mm_per_s": null, "quadrupole_splitting_mm_per_s": -0.3, "Vzz_1e21_V_per_m2": -2.78, "asymmetry": 0.43, "Vzz_axis": "along b"}, "Au3": {"isomer_shift_mm_per_s": null, "quadrupole_splitting_mm_per_s": 0.2, "Vzz_1e21_V_per_m2": 1.9, "asymmetry": 0.15, "Vzz_axis": "along b"}}}, "structure": {"cell": {"a": 5.662, "b": 8.154, "c": 17.118}, "sites": [["Ba", "4g", 0, 0.24, 0], ["Ba", "8l", 0, 0.2519, 0.3309], ["Au", "2b", 0, 0.5, 0.5], ["Au", "4i", 0, 0, 0.1673], ["Au", "4j", 0.5, 0, 0.3379], ["Sn", "2c", 0.5, 0.5, 0]], "relaxed_in": "r²SCAN", "starting_structure": "a calculated one from the Alexandria database"}, "ground_state": {"method": "r²SCAN", "program": "dft", "energy_above_hull_meV_per_atom": 44, "magnetic_order": "none"}, "notes_on_the_results": {"notes": ["The parameters are for atoms at rest. Velocities are for the γ ray of 77.3 keV. The splitting has the sign of eQVzz, for the ground level's tabulated quadrupole moment Q of +547 mb (Stone, IAEA, INDC(NDS)-0833, 2021). A site's number counts its element's sites in the structure's order.", "At Au1 the isomer shift comes out as +7.25 mm/s.", "At Au2 the isomer shift comes out as +7.50 mm/s.", "At Au2, a coarser mesh of k-points changes the quadrupole splitting by 0.06 mm/s.", "At Au3 the isomer shift comes out as +7.05 mm/s.", "At Au3, a coarser mesh of k-points changes the quadrupole splitting by 0.04 mm/s.", "By Löwdin's projections in the DFT code, Au1's d orbitals hold 9.74 electrons, and dxy + dx²−y² − (dxz + dyz)/2 − dz² is +0.01, with z along the axis of Vzz; Au2's d orbitals hold 9.74 electrons, and dxy + dx²−y² − (dxz + dyz)/2 − dz² is 0.00, with z along the axis of Vzz; Au3's d orbitals hold 9.74 electrons, and dxy + dx²−y² − (dxz + dyz)/2 − dz² is +0.01, with z along the axis of Vzz. These counts move charge from anions to cations, so they compare only between sites with like neighbours, and to about 0.03 electron. A positive imbalance makes Vzz more positive, but uneven p orbitals, which aren't counted, often outweigh it.", "The isomer shift is against a source in Pt, from the density at the nucleus by a straight line that is fitted to the measured shifts of 12 sites. It misses those by nearly a fifth of their range, so the shift isn't given as a value."]}, "run_times": {"this_property": ["r²SCAN single point with electric field gradients (12 atoms, 480 k-points): 2.1 min on 4 vCPUs (Intel Xeon).", "r²SCAN single point with electric field gradients on a coarser k-mesh as a check (12 atoms, 240 k-points): 88 s on 4 vCPUs (Intel Xeon).", "r²SCAN single point (12 atoms, 240 k-points): 14 s on 16 vCPUs (AMD EPYC).", "Together these used 18 vCPU-minutes."]}}